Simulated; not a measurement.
{"series": "Core levels after adsorption of the radicals CH3, NH2, OH and F on bare Mo(110)", "what_changes": "the element", "about": "These values are gathered from the members' own records, and the series may have further members that aren't given here. A pair of members is compared in the methods that have both. The methods disagree on it if two put it in opposite orders, each by more than any stated margin, and it's otherwise too close to tell if one is within that margin. Signs are counted likewise. A percentage is null where the mean size is within the margin. Agreement between methods doesn't show that they're right.", "quantities": [{"quantity": "shift from the substrate's own line, of a surface atom that the species has changed, in eV", "methods_and_checks": ["Plane-wave PAW DFT in VASP 6.6.1, as the difference of total energies with and without a core hole, corrected on a surface for the hole's periodic images. Each functional takes the same structure, which r²SCAN+rVV10 in our DFT code relaxed, mostly from a learned potential's proposal. Each element's binding energies are tied to one measured line, so the functionals' agreement on their size shows little, and it's their changes between members that test them. The runs have a frozen core, and on our test molecules r²SCAN's 2p shifts of Al, Si, P and S were on average 6 to 7% larger than all-electron PySCF's, by up to 0.6 eV, and some metals' were off by as large a share or more. A small shift whose initial- and final-state parts nearly cancel can be off by a larger one. A member with unlike atoms of an element gives the sort that its note names. Unless the quantity names an element, that atom can be of another element from one member to the next, as the one that binds comes first. Outside metals each face has its own zero, its vacuum level, so a change of binding energy between faces includes that of their potentials, and spectra wouldn't show it as it stands. Members can differ in their site and coverage, and their own records have the known errors."], "members": [{"member": "CH3", "note": "3d5/2 of surface Mo bonded to 10 Mo, and to C of the species", "r²SCAN": -0.13, "RPBE": -0.15, "PBEsol": -0.15}, {"member": "NH2", "note": "3d5/2 of surface Mo bonded to 10 Mo, and to N of the species", "r²SCAN": -0.07, "RPBE": -0.1, "PBEsol": -0.1}, {"member": "OH", "note": "3d5/2 of surface Mo bonded to 10 Mo, and to O of the species", "r²SCAN": -0.05, "RPBE": -0.08, "PBEsol": -0.07}, {"member": "F", "note": "3d5/2 of surface Mo bonded to 10 Mo, and to F of the species; its sort is unchecked against measurements", "r²SCAN": -0.07, "RPBE": -0.1, "PBEsol": -0.09}], "agreement": {"margin": 0.1, "all methods": {"on_each_member's_sign": {"agree": 1, "disagree": 0, "too_close_to_tell": 3}, "on_each_pair's_order": {"agree": 0, "disagree": 0, "too_close_to_tell": 6}}, "RPBE against r²SCAN": {"on_each_member's_sign": {"agree": 1, "disagree": 0, "too_close_to_tell": 3}, "on_each_pair's_order": {"agree": 0, "disagree": 0, "too_close_to_tell": 6}, "mean_difference": -0.0275, "mean_absolute_difference_as_percent_of_the_mean_size": null, "mean_absolute_difference_in_changes_between_members_as_percent_of_their_mean_size": null}, "PBEsol against r²SCAN": {"on_each_member's_sign": {"agree": 1, "disagree": 0, "too_close_to_tell": 3}, "on_each_pair's_order": {"agree": 0, "disagree": 0, "too_close_to_tell": 6}, "mean_difference": -0.0225, "mean_absolute_difference_as_percent_of_the_mean_size": null, "mean_absolute_difference_in_changes_between_members_as_percent_of_their_mean_size": null}}}]}